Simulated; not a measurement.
{"formula": "Eu3ZnNb2O9", "space_group": "P-3m1", "property": "orbital make-up of the electronic states", "method": {"name": "r²SCAN, with Löwdin's projections of the states", "program": "our DFT code", "known_error": "In our tests on 61 crystals, our DFT code and VASP agreed within 0.05 eV on a centre and 1 point on a share nine times in ten, but another choice of orbitals often changes a share by 10 to 60% of itself, and typically moves a centre by 0.1 eV, or by 0.3 for an early metal's d and 0.7 for a metal's p."}, "notes": ["Our DFT code projects the states on free atoms' orbitals, made orthogonal by Löwdin's method, and our own script averages over energy, so counts and shares are approximate.", "A shell's centre is the mean energy of the middle 80% of its filled states, over all its element's atoms, and its marks are the means around their 10% and 90% points. Its count includes its share of the bonds, so a formally empty shell has one too.", "What a shell has below the lowest energy that is counted, as in the 2s bands of N, O and F, is left out, so its count can be short.", "In our tests against measurement (in arXiv:1505.05245 and arXiv:2007.11150), r²SCAN put the d states of Zn and Cd 1.6 to 3.2 eV too high.", "Energies are from the valence-band top, and states are counted down to −12 eV, or −17 for Zn 3d. A shell may have gaps between its marks, so its centre is a mean and needn't be a level. Weight in a distant band can pull a mark far out, and the centre too.", "The shares of the highest filled and the lowest empty state are means over any states that are degenerate with them. Those within 0.3 eV can differ, since a flatter band nearby can outweigh that state.", "The rest of the states lies in shells that aren't named, such as most elements' outer s, or in no orbital, as between the atoms. Most metals' empty p shells aren't projected on, so their neighbours' counts and shares take in part of that weight.", "The d shell of Eu is wide enough to take in part of the neighbours' states, so its weight in the filled states can be too high.", "These states are calculated without spin–orbit coupling, which would split Eu 4f.", "The remaining notes are on the crystal's structure and ground state.", "r²SCAN can make the volume of a compound of divalent Eu 5% too small.", "r²SCAN puts europium's filled 4f states too high, so the real gap may be much wider than r²SCAN's.", "r²SCAN can choose the wrong magnetic order, or give one to a crystal that really has none."], "values": {"filled_shells": {"Eu 5d": {"electrons_per_atom": 0.8, "centre_eV": -5.67, "lower_mark_eV": -7.6, "upper_mark_eV": -3.9}, "Eu 4f": {"electrons_per_atom": 6.9, "centre_eV": -0.13, "lower_mark_eV": -0.2, "upper_mark_eV": 0.0}, "Zn 3d": {"electrons_per_atom": 9.9, "centre_eV": -6.66, "lower_mark_eV": -7.9, "upper_mark_eV": -4.0}, "Nb 4d": {"electrons_per_atom": 2.6, "centre_eV": -6.78, "lower_mark_eV": -8.1, "upper_mark_eV": -4.2}, "O 2p": {"electrons_per_atom": 4.9, "centre_eV": -5.33, "lower_mark_eV": -7.6, "upper_mark_eV": -3.6}}, "shares_within_0.3_eV_of_the_valence_band_top_percent": {"Eu 4f": 98, "Nb 4d": 1, "O 2p": 1}, "shares_within_0.3_eV_of_the_conduction_band_bottom_percent": {"Nb 4d": 58, "O 2p": 15, "Eu 4f": 14, "Eu 5d": 9, "the rest": 4}, "shares_of_the_highest_filled_state_percent": {"Eu 4f": 96, "O 2p": 4}, "shares_of_the_lowest_empty_state_percent": {"Nb 4d": 50, "Eu 4f": 25, "O 2p": 12, "Eu 5d": 8, "Zn 3d": 1, "the rest": 5}, "other_spins_edge_below_the_valence_band_top_eV": 3.0, "other_spins_edge_above_the_conduction_band_bottom_eV": 0.17, "top_and_bottom_have_opposite_spins": false}, "structure": {"cell": {"a": 5.656, "c": 6.953}, "sites": [["Eu", "1a", 0, 0, 0], ["Eu", "2d", "1/3", "2/3", 0.3387], ["Zn", "1b", 0, 0, 0.5], ["Nb", "2d", "1/3", "2/3", 0.8223], ["O", "3e", 0.5, 0, 0], ["O", "6i", 0.1691, 0.8309, 0.6723]], "relaxed_in": "r²SCAN", "starting_structure": "a calculated one from the Open Quantum Materials Database"}, "ground_state": {"method": "r²SCAN", "program": "our DFT code", "energy_above_hull_meV_per_atom": 43, "magnetic_order": "ferromagnetic"}, "run_times": {"this_property": ["Our DFT code, r²SCAN single point with density of states (15 atoms, 180 k-points, 1,152-point k-mesh for the density of states, spin-polarised): 36 s on 16 vCPUs (Intel Xeon)."]}}